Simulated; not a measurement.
{"formula": "KSb2O4H2Te2", "space_group": "R-3", "property": "Bader charges", "method": {"name": "r²SCAN, with Bader's analysis of the density", "program": "our DFT code", "known_error": "In our tests on over 100 crystals, our DFT code's and VASP's mean charges of an element differed by 0.01 e in the median, and by about 0.3 e at most, in perchlorates, where our DFT code's match a calculation with all the electrons."}, "notes": ["Sites are numbered by element in the order of the structure's list, and are given only where an element's atoms differ by 0.05 e or more.", "A Bader charge is not an oxidation state: in a salt it's usually smaller, and in an alloy it also counts how the atoms share the space.", "Our own script averages the atoms' charges, and gives any maximum of the density on a bond between two like atoms of a non-metal or metalloid to those atoms.", "The values leave out spin–orbit coupling.", "The remaining notes are on the crystal's structure and ground state.", "With spin–orbit coupling a gap in r²SCAN is usually too narrow, so it needn't be nearer the real one than the gap without."], "caution": "The crystal's structure or ground state is in some doubt; see the notes after the results.", "structure": {"cell": {"a": 27.631, "c": 5.741}, "sites": [["K", "18f", 0.0369, 0.1424, 0.2225], ["Sb", "18f", 0.0172, 0.8025, 0.2598], ["Sb", "18f", 0.0952, 0.5604, 0.4248], ["O", "18f", 0.0288, 0.0818, 0.6661], ["O", "18f", 0.0493, 0.1846, 0.7575], ["O", "18f", 0.052, 0.8603, 0.0099], ["O", "18f", 0.0517, 0.86, 0.5104], ["H", "18f", 0.0046, 0.9364, 0.432], ["H", "18f", 0.0356, 0.12, 0.6976], ["Te", "18f", 0.0129, 0.6294, 0.3859], ["Te", "18f", 0.0202, 0.4627, 0.013]], "relaxed_in": "r²SCAN", "starting_structure": "a calculated one from the Materials Project"}, "values": {"mean_charges_e": {"K": 0.88, "Sb": 1.82, "O": -1.3, "H": 0.62, "Te": -0.28}, "charges_of_unlike_sites_e": {"Te1": -0.14, "Te2": -0.42}, "mean_basin_volumes_Å3": {"K": 19.9, "Sb": 21.8, "O": 16.5, "H": 1.6, "Te": 38.1}}, "ground_state": {"method": "r²SCAN", "program": "our DFT code", "energy_above_hull_meV_per_atom": 0, "magnetic_order": "none"}, "notes_on_the_results": {"notes": ["The remaining notes are on the crystal's structure and ground state.", "The ground state's band edges weren't searched for again with spin–orbit coupling, so its gap with that may be too wide.", "At its size, the gap in r²SCAN is typically 20 to 40% too narrow, by our tests, and can be under half the real one."]}, "run_times": {"this_property": ["Our DFT code, r²SCAN single point with Bader charges (66 atoms, 40 k-points): 86 s on 16 vCPUs (Intel Xeon)."]}}